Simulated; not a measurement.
{"material": "amorphous SiO₂/largely crystalline HfO₂ with an oxide layer of 50% Dy and 50% In, at 3.6×10¹⁴ cations/cm²", "family": "thinner and thicker dipole layers between amorphous silica and largely crystalline hafnia", "design": {"dopant": "Dy", "codopant": "In", "share": 50, "cations": 4}, "added_cations_1e14_per_cm2": {"Dy": 1.81, "In": 1.81}, "method": "Learned potentials made this structure. NEP89 quenched the two films, and PET-MAD relaxed them, and then, with every mass set to 25 u, melted the middle of the stack at 5000 K, held it at 3200 K for 4.5 ps, cooled it to 1400 K in 9 ps and then to 100 K, and relaxed it. r²SCAN in our DFT code at 500 eV (PAW, Γ point, dipole correction) then relaxed it for up to 12 steps, towards 0.12 eV/Å. Atoms tagged 0 stayed where the potentials put them, and those tagged 2 moved as one body. The undoped stacks' and crystalline oxides' values were calculated beforehand in our DFT code, with the same PAW files. A threshold shift is the vacuum step of a blank, which is the same stack with a layer of HfO₂, less this stack's. The learned potential is poor for open 4f shells, so it melted Y in place of Dy, and only the DFT relaxation tells the two apart. There Dy is trivalent, with its 4f electrons held in the core, so their levels are left out of the gap. The blank's layer has as many cations as this one. What HSE06 adds to the blank is taken from a blank with eight. No cell was tested for whether bonds still join the silica to the hafnia.", "check_against_measurements": "At this dose the method failed its check. With La, Al and Y, mean shifts from the blank were 0.165 V off, where predicting no shift gives 0.166, though the three came out in the measured order. From the stack with no layer, which wasn't the check's zero, they were 0.05 V off. The measured values were interpolated or scaled from other doses, and the other elements and quantities are unchecked at this one. Measured with Dy alone, in other stacks: about −0.25 V from a 1 nm cap, of which an unknown share reached the interface (Van Elshocht et al., Journal of Vacuum Science and Technology B 27, 209, 2009). No measured shift was compared for In.", "limits": "There is no silicon channel, gate metal or fixed charge, and the layer was put at the interface by hand. The potentials have no explicit long-range electrostatics. PET-MAD's energies favour large dipoles more than r²SCAN's do, so it probably exaggerates differences between layers. The slab's free faces can set its gap. The melt's height is fixed by an assumed volume for each oxide, which the added thickness mostly repeats.", "note": "This is one small glass. Its step scatters from glass to glass by 0.6 to 1.2 V, depending on the layer, so only the mean of many is a prediction. A state's shares are as our DFT code divides it among the atoms, and another division would give other shares.", "caution": "Some of these results are doubtful; see the notes after them.", "zero_of_the_shifts": "The blank only adds HfO₂ to HfO₂, which should shift nothing, yet its vacuum step lies 0.21 ± 0.05 V from that of the stack with no layer, for an unknown cause. So the zero of these shifts is unsure by about that much, and those from the blank were mostly more negative than the measured ones. This layer's mean shift is negative from the blank and positive from the stack with no layer, so the calculation doesn't show which way it moves a threshold.", "threshold_shift_of_all_cells_V": {"mean": -0.118, "standard_error": 0.064, "cells": 128, "mean_from_the_stack_with_no_layer": 0.095}, "r2SCAN": {"vacuum_step_hafnia_less_silica_eV": -1.367, "slab_gap_eV": 3.82, "highest_filled_state_shares": {"O": 0.95, "Si": 0.0, "Hf": 0.05, "In": 0.0, "Dy": 0.0}, "lowest_empty_state_shares": {"O": 0.55, "Si": 0.01, "Hf": 0.23, "In": 0.2, "Dy": 0.02}, "threshold_shift_V": 0.381, "largest_force_left_eV_per_angstrom": 0.104, "dopants": {"Dy": {"effective_coordination_number": 4.67, "oxygen_bond_angstrom": 2.241, "share_of_its_oxygens_on_Si": 0.82, "share_of_its_oxygens_on_Hf": 0.45}, "In": {"effective_coordination_number": 5.4, "oxygen_bond_angstrom": 2.154, "share_of_its_oxygens_on_Si": 0.0, "share_of_its_oxygens_on_Hf": 1.0}}, "Si_O_Si_bridges": 42, "oxygens_on_one_Si": 12, "O_O_bonds": 0}, "structure_from_the_learned_potentials": {"cell_angstrom": [10.5, 10.5, 28.0], "elements": "O O Si O O O O O O Si Si O Si Si Si O O O Si O O O Si O O O Si Si O O Si O O O Si O Si O O Si O O O O O Si O Si O Si Si O O Si Si Si O O O O O Si O O O O Si Si O O O O Hf Hf O Hf O O Hf O Hf O O Hf Hf O Hf O Hf O O O O O O Hf O O O O O Hf O Hf O O Hf Hf O O Hf O O O O O O O O O Hf O O O O Hf O O Hf Hf Hf O O Hf O Hf Hf O O O O O Hf O O O In O Dy O O O Dy In", "tags": "1000010001111101010001000001111010010001110111011001110010010001001010101112121211112221212222111111221111212121222121221211221211112222222211221111111111", "positions_angstrom": [[5.137, 4.453, 10.315], [2.27, 1.735, 8.568], [4.449, 5.534, 6.37], [8.019, 7.15, 5.377], [8.524, 3.012, 6.602], [10.177, 5.245, 10.567], [5.318, 6.712, 5.629], [0.569, 9.319, 8.818], [6.514, 10.289, 7.868], [2.978, 0.797, 9.712], [2.356, 5.714, 12.853], [5.711, 8.556, 9.769], [1.255, 2.462, 11.325], [10.372, 9.285, 14.444], [6.81, 8.898, 8.685], [0.223, 2.882, 15.307], [5.598, 1.404, 6.005], [8.329, 9.049, 9.31], [6.651, 0.181, 6.27], [6.735, 7.722, 7.575], [9.37, 0.597, 8.021], [1.36, 8.976, 14.953], [8.494, 4.187, 7.715], [1.124, 5.967, 8.493], [9.398, 8.479, 7.068], [2.342, 7.92, 7.346], [1.857, 1.486, 6.98], [9.427, 3.822, 10.368], [4.384, 1.133, 10.419], [1.348, 4.761, 13.701], [7.754, 4.34, 12.73], [7.057, 4.287, 8.415], [3.692, 4.708, 12.571], [2.818, 5.676, 6.276], [5.484, 4.293, 8.76], [8.406, 5.703, 13.304], [4.62, 2.615, 6.502], [8.17, 0.663, 5.833], [8.886, 5.684, 7.298], [5.601, 8.258, 11.347], [9.716, 9.035, 12.952], [4.777, 6.844, 11.502], [1.88, 10.378, 6.748], [2.816, 6.861, 13.836], [1.763, 3.772, 10.419], [1.217, 5.336, 10.085], [4.791, 5.529, 7.965], [1.444, 3.248, 14.33], [4.856, 9.534, 11.992], [1.972, 9.331, 7.981], [1.638, 6.504, 7.026], [8.023, 4.053, 11.119], [10.108, 2.527, 11.141], [4.964, 5.271, 11.678], [9.27, 1.555, 6.698], [6.573, 7.714, 5.956], [9.961, 0.376, 14.651], [0.367, 1.914, 6.421], [4.869, 4.063, 5.77], [6.86, 0.697, 11.388], [4.868, 2.918, 8.104], [9.285, 6.987, 6.416], [3.149, 9.836, 8.973], [6.106, 4.738, 12.722], [9.59, 3.572, 8.743], [6.321, 9.27, 5.483], [5.289, 0.614, 11.708], [9.541, 9.507, 8.324], [1.839, 1.031, 10.866], [3.066, 2.214, 6.183], [1.943, 6.17, 11.309], [0.346, 6.641, 6.025], [4.669, 10.006, 18.349], [8.258, 10.048, 18.424], [3.04, 9.065, 17.572], [3.024, 0.899, 21.085], [8.451, 5.89, 16.77], [8.274, 9.991, 20.607], [2.833, 7.761, 15.623], [6.522, 7.586, 22.62], [6.003, 9.535, 15.494], [7.824, 2.915, 13.478], [1.328, 1.071, 17.005], [6.373, 5.991, 16.3], [10.023, 6.147, 21.097], [3.02, 4.773, 22.57], [8.277, 3.482, 22.193], [8.367, 8.132, 18.319], [4.775, 8.734, 22.191], [4.281, 8.921, 15.007], [1.275, 7.263, 20.804], [4.772, 2.017, 20.8], [4.774, 7.265, 20.802], [3.021, 10.023, 22.553], [6.504, 5.512, 18.498], [9.802, 7.571, 17.115], [3.048, 0.822, 18.9], [1.524, 2.41, 12.924], [6.191, 4.063, 15.778], [10.03, 5.756, 18.889], [10.022, 7.585, 22.619], [3.024, 6.146, 21.097], [1.226, 6.456, 16.493], [9.913, 1.374, 16.409], [4.407, 6.244, 16.566], [0.761, 7.998, 18.452], [6.523, 6.149, 21.094], [8.121, 7.735, 13.534], [10.027, 2.332, 22.613], [4.956, 1.498, 13.03], [8.274, 8.737, 22.191], [7.294, 9.805, 14.004], [8.279, 4.741, 20.614], [1.278, 2.017, 20.795], [1.269, 9.988, 20.606], [9.95, 0.649, 18.994], [6.526, 10.029, 22.563], [6.058, 8.928, 17.42], [4.779, 9.99, 20.607], [10.028, 4.775, 22.571], [1.243, 9.91, 18.384], [3.024, 2.329, 22.62], [4.804, 2.979, 17.911], [2.303, 3.873, 17.865], [4.769, 4.739, 20.614], [4.773, 3.482, 22.195], [9.433, 8.11, 15.18], [6.524, 4.776, 22.565], [1.455, 5.65, 18.253], [3.039, 2.152, 17.178], [8.382, 4.736, 18.402], [3.106, 6.306, 19.046], [8.272, 7.266, 20.802], [10.026, 0.898, 21.087], [6.524, 2.335, 22.616], [1.274, 8.732, 22.191], [6.524, 0.9, 21.088], [3.026, 7.583, 22.623], [10.023, 10.027, 22.562], [8.275, 2.017, 20.8], [4.849, 0.745, 16.627], [6.502, 0.662, 18.956], [1.276, 3.481, 22.193], [1.274, 4.737, 20.611], [7.859, 0.614, 16.604], [7.054, 7.924, 11.918], [6.566, 2.167, 17.212], [6.682, 7.478, 15.014], [4.933, 3.264, 14.092], [8.57, 2.963, 17.582], [10.03, 9.736, 17.08], [2.889, 2.945, 15.153], [8.375, 0.79, 12.848], [4.456, 4.909, 18.389]]}, "structure_after_r2SCAN": {"cell_angstrom": [10.5, 10.5, 28.0], "elements": "O O Si O O O O O O Si Si O Si Si Si O O O Si O O O Si O O O Si Si O O Si O O O Si O Si O O Si O O O O O Si O Si O Si Si O O Si Si Si O O O O O Si O O O O Si Si O O O O Hf Hf O Hf O O Hf O Hf O O Hf Hf O Hf O Hf O O O O O O Hf O O O O O Hf O Hf O O Hf Hf O O Hf O O O O O O O O O Hf O O O O Hf O O Hf Hf Hf O O Hf O Hf Hf O O O O O Hf O O O In O Dy O O O Dy In", "tags": "1000010001111101010001000001111010010001110111011001110010010001001010101112121211112221212222111111221111212121222121221211221211112222222211221111111111", "positions_angstrom": [[5.119, 4.47, 10.305], [2.27, 1.735, 8.568], [4.449, 5.534, 6.37], [8.019, 7.15, 5.377], [8.524, 3.012, 6.602], [10.21, 5.297, 10.564], [5.318, 6.712, 5.629], [0.569, 9.319, 8.818], [6.514, 10.289, 7.868], [2.953, 0.797, 9.723], [2.391, 5.924, 12.72], [5.631, 8.601, 9.689], [1.244, 2.523, 11.257], [10.453, 9.629, 14.142], [6.81, 8.898, 8.685], [0.152, 3.259, 15.121], [5.598, 1.404, 6.005], [8.326, 9.044, 9.306], [6.651, 0.181, 6.27], [6.735, 7.722, 7.575], [9.37, 0.597, 8.021], [1.45, 9.349, 14.634], [8.494, 4.187, 7.715], [1.124, 5.967, 8.493], [9.398, 8.479, 7.068], [2.342, 7.92, 7.346], [1.857, 1.486, 6.98], [9.421, 3.903, 10.351], [4.325, 1.194, 10.459], [1.286, 5.037, 13.497], [7.775, 4.513, 12.7], [7.057, 4.287, 8.415], [3.682, 4.835, 12.524], [2.818, 5.676, 6.276], [5.484, 4.293, 8.76], [8.338, 5.921, 13.252], [4.62, 2.615, 6.502], [8.17, 0.663, 5.833], [8.886, 5.684, 7.298], [5.61, 8.315, 11.267], [9.788, 9.356, 12.658], [4.797, 6.91, 11.457], [1.88, 10.378, 6.748], [2.86, 7.108, 13.644], [1.766, 3.811, 10.347], [1.237, 5.374, 10.046], [4.791, 5.529, 7.965], [1.389, 3.551, 14.157], [4.929, 9.6, 11.951], [1.972, 9.331, 7.981], [1.638, 6.504, 7.026], [8.024, 4.198, 11.08], [10.086, 2.588, 11.114], [4.975, 5.343, 11.634], [9.27, 1.555, 6.698], [6.573, 7.714, 5.956], [9.986, 0.693, 14.398], [0.367, 1.914, 6.421], [4.869, 4.063, 5.77], [6.866, 0.849, 11.201], [4.868, 2.918, 8.104], [9.285, 6.987, 6.416], [3.149, 9.836, 8.973], [6.103, 4.795, 12.674], [9.59, 3.572, 8.743], [6.321, 9.27, 5.483], [5.345, 0.68, 11.659], [9.541, 9.507, 8.324], [1.782, 1.056, 10.85], [3.066, 2.214, 6.183], [2.011, 6.286, 11.154], [0.346, 6.641, 6.025], [4.635, 10.449, 18.023], [8.159, 10.399, 18.086], [3.034, 9.469, 17.287], [2.982, 1.362, 20.749], [8.467, 6.218, 16.44], [8.231, 10.454, 20.27], [2.873, 8.126, 15.377], [6.48, 8.049, 22.284], [6.062, 9.943, 15.168], [7.962, 3.084, 13.412], [1.297, 1.411, 16.689], [6.423, 6.275, 15.94], [9.981, 6.61, 20.76], [2.977, 5.236, 22.234], [8.234, 3.945, 21.857], [8.311, 8.482, 17.999], [4.732, 9.197, 21.855], [4.345, 9.256, 14.781], [1.232, 7.726, 20.468], [4.73, 2.48, 20.464], [4.732, 7.728, 20.466], [2.979, 10.486, 22.217], [6.505, 5.879, 18.119], [9.791, 7.937, 16.844], [3.0, 1.229, 18.604], [1.54, 2.601, 12.837], [6.186, 4.32, 15.49], [9.989, 6.195, 18.564], [9.98, 8.048, 22.283], [2.981, 6.609, 20.761], [1.254, 6.847, 16.222], [9.851, 1.726, 16.161], [4.471, 6.627, 16.254], [0.748, 8.405, 18.148], [6.48, 6.612, 20.758], [8.194, 8.034, 13.323], [9.985, 2.795, 22.277], [5.111, 1.499, 13.053], [8.231, 9.2, 21.855], [7.401, 10.031, 13.696], [8.236, 5.204, 20.278], [1.235, 2.48, 20.458], [1.227, 10.451, 20.27], [9.883, 1.091, 18.628], [6.484, 10.492, 22.227], [6.126, 9.478, 17.15], [4.737, 10.452, 20.271], [9.986, 5.238, 22.235], [1.194, 10.313, 18.08], [2.981, 2.792, 22.284], [4.733, 3.397, 17.642], [2.209, 4.249, 17.596], [4.727, 5.202, 20.278], [4.731, 3.945, 21.859], [9.558, 8.423, 14.886], [6.482, 5.238, 22.229], [1.425, 6.026, 17.976], [2.972, 2.544, 16.944], [8.377, 5.113, 18.093], [3.08, 6.725, 18.712], [8.23, 7.728, 20.466], [9.983, 1.36, 20.751], [6.481, 2.798, 22.28], [1.232, 9.195, 21.855], [6.481, 1.363, 20.752], [2.984, 8.046, 22.286], [9.981, 10.49, 22.226], [8.233, 2.479, 20.464], [4.782, 1.216, 16.303], [6.461, 1.143, 18.641], [1.234, 3.944, 21.856], [1.232, 5.2, 20.275], [7.787, 0.994, 16.256], [7.099, 7.991, 11.721], [6.523, 2.582, 16.934], [6.752, 7.871, 14.805], [4.865, 3.346, 13.998], [8.54, 3.337, 17.302], [9.955, 10.088, 16.802], [2.834, 3.296, 14.957], [8.481, 1.062, 12.576], [4.443, 5.344, 18.051]]}, "notes_on_the_results": {"known_limit": "Where our DFT code holds a lanthanide's 4f shell in the core, it uses pslibrary's PAW files with an added f projector. That projector was set by agreement with VASP, so a repeat in VASP isn't wholly independent. "}, "run_times": ["melt and quench of 2 cells with the learned potential PET-MAD, 64 runs (154 atoms): 1,740 to 5,097 s each on 4 vCPUs (AMD EPYC, Intel Xeon).", "r²SCAN relaxation in our DFT code, 128 runs (154 atoms): 79 to 1,364 s each on 16 vCPUs (AMD EPYC, Intel Xeon).", "HSE06 single point in our DFT code, 4 runs (154 atoms): 399 to 471 s each on 16 vCPUs (AMD EPYC)."]}